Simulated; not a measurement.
{"material": "amorphous Al₆₄La₁₈Y₁₈ oxide", "family": "amorphous high-κ oxides", "design": {"base": "Al", "second": "Y", "second_percent": 18, "third": "La", "third_percent": 18, "fourth": null, "fourth_percent": 0, "nitrogen": 0}, "nominal_atomic_percent": {"Al": 25.6, "La": 7.2, "O": 60.0, "Y": 7.2}, "method": "One cell of this glass, which learned potentials quenched from the melt and DFT then relaxed. One cell's values scatter about the glass's. Springs kept the hot anions from pairing. So fast a quench leaves more disorder than a real glass has, and the composition may really crystallise or unmix. VASP then calculated the cells in r²SCAN+rVV10 at one k-point, without spin. A cell counts as relaxed if no force is over 0.15 eV/Å. A learned potential proposes how the ions follow a strain or a field, and directions in which it slides are pinned. That can leave one cell's modulus a fifth too high. The moduli are Voigt's averages, an upper bound. Neighbours are counted within 1.32 times the cation's usual distance to its three nearest anions, and their means are over the cations. The mean bond length averages each kind of bond's median. The formation energy is from the elements' crystals and molecules, whose runs had their own cutoff and k-meshes, with no correction. The electrons' responses are plain r²SCAN's. The spectrum is of independent electrons on a finer mesh, with the empty bands raised by HSE06's shift. Tauc's line is fitted where α is 30,000 to 200,000 per cm, and no gap is given where it ends well below the cells' lowest transitions. The index is at 633 nm, from ε∞ in a finite field, with that spectrum's dispersion.", "check_against_measurements": {"summary": "Against measurements on dense films and bulk glasses of oxides and oxynitrides, this method's mean error, and its root-mean-square error in a change, were: density 1% low and 5% (45 cases); Young's modulus 18% low and 21% (29 cases); index 1% high and 3% (34 cases); dielectric constant κ 3% low and 37% (76 cases); Tauc gap 13% low and 23% (31 cases, and 1 with no value). Over amorphous materials of all sorts, they were 1% high and 2% for 50 bond lengths, and 1% high and 13% for 53 coordination numbers. No formation energy or thermal conductivity was compared.", "properties": {"density": {"bar": "met", "least_change_taken_as_resolved": "12%"}, "Young's modulus": {"bar": "missed, with an error in a change of 21% (23% among films), against a bar of 11% and 64% for predicting no change", "least_change_taken_as_resolved": "26%"}, "refractive index": {"bar": "missed, with an error in a change of 4.1% among films, against a bar of 3.5% and 19% for predicting no change", "least_change_taken_as_resolved": "7%"}, "dielectric constant κ": {"bar": "missed, with an error in a change of 37% (45% among films), against a bar of 15% and 90% for predicting no change", "least_change_taken_as_resolved": "57%"}, "Tauc gap": {"bar": "missed, with an error in a change of 23%, against a bar of 9% and 39% for predicting no change", "least_change_taken_as_resolved": "26%"}, "mean bond length": {"bar": "missed, with an error in a change of 2.7% among films, against a bar of 2% and 22% for predicting no change", "least_change_taken_as_resolved": "4%"}, "mean coordination number": {"bar": "missed, with an error in a change of 13% (15% among films), against a bar of 10% and 69% for predicting no change", "least_change_taken_as_resolved": "17%"}}}, "atoms_in_the_cell": {"Al": 26, "La": 7, "O": 60, "Y": 7}, "density_g_per_cm3": 4.314, "youngs_modulus_gpa": 129.317, "mean_coordination": 5.3, "mean_bond_length_angstrom": 2.076, "formation_energy_ev_per_atom": -3.439, "bulk_modulus_gpa": 102.529, "shear_modulus_gpa": 50.131, "failures": [], "structure_from_the_learned_potential": {"cubic_cell_side_angstrom": 10.788, "positions_angstrom": {"Al": [[5.58, 3.37, 0.389], [1.214, 0.967, 1.727], [3.455, 7.333, 3.37], [1.715, 5.517, 4.941], [1.559, 5.474, 1.718], [8.248, 8.823, 6.592], [6.405, 7.947, 2.276], [7.145, 6.551, 8.677], [5.305, 8.922, 7.492], [8.802, 6.176, 3.271], [8.193, 5.078, 5.945], [3.867, 10.537, 1.944], [10.151, 6.505, 6.83], [7.032, 0.002, 1.337], [8.008, 1.545, 6.055], [7.262, 5.572, 0.654], [9.156, 9.69, 9.853], [4.312, 6.654, 0.477], [2.411, 3.201, 10.533], [0.4, 1.84, 9.402], [0.259, 8.11, 4.68], [4.929, 2.046, 5.833], [10.701, 7.052, 10.03], [5.688, 1.181, 8.585], [5.932, 9.293, 10.25], [4.351, 4.995, 8.929]], "La": [[10.525, 10.592, 7.087], [6.891, 3.229, 3.523], [5.21, 5.968, 5.862], [2.707, 10.187, 5.252], [2.385, 10.181, 9.453], [8.036, 3.23, 8.633], [3.179, 3.178, 3.403]], "O": [[4.062, 3.589, 10.035], [0.246, 2.154, 2.652], [6.605, 8.338, 6.287], [10.423, 0.123, 9.56], [9.606, 1.938, 6.938], [7.506, 5.796, 4.522], [0.072, 10.428, 1.855], [9.174, 4.449, 2.953], [8.79, 9.234, 8.19], [5.102, 2.894, 2.023], [8.104, 6.004, 10.01], [3.256, 1.662, 5.338], [7.229, 9.517, 2.657], [1.033, 6.828, 5.891], [7.406, 3.833, 0.878], [7.548, 10.014, 10.616], [8.837, 1.882, 4.414], [8.074, 1.235, 1.931], [5.495, 5.34, 0.549], [0.269, 9.943, 4.762], [1.816, 9.264, 7.375], [4.137, 7.682, 7.035], [5.988, 5.24, 8.328], [3.646, 6.425, 9.699], [1.087, 5.115, 3.354], [8.294, 10.349, 5.587], [1.43, 8.101, 9.923], [4.297, 9.901, 3.509], [6.241, 8.08, 8.909], [6.233, 2.187, 9.952], [5.461, 8.031, 0.733], [8.237, 6.23, 7.295], [1.618, 3.847, 5.483], [10.006, 7.485, 3.365], [7.609, 6.67, 1.996], [1.911, 8.183, 3.684], [9.916, 5.086, 5.771], [0.36, 6.196, 0.729], [7.174, 1.207, 7.658], [3.024, 6.659, 1.737], [5.328, 10.662, 0.928], [2.245, 3.976, 1.254], [6.333, 1.334, 5.019], [4.992, 3.641, 4.951], [9.769, 2.71, 10.023], [1.456, 1.148, 8.054], [7.544, 3.509, 6.194], [1.404, 3.428, 9.147], [2.782, 1.044, 2.498], [1.615, 1.551, 0.056], [9.793, 8.357, 10.771], [5.238, 7.49, 3.508], [3.373, 5.013, 7.457], [9.699, 8.022, 6.004], [5.047, 10.268, 8.987], [2.689, 9.672, 0.981], [4.77, 10.232, 6.373], [3.347, 5.952, 4.484], [4.607, 2.147, 7.567], [0.037, 6.405, 8.417]], "Y": [[2.486, 2.96, 7.256], [10.465, 3.353, 4.499], [0.872, 8.461, 1.467], [2.244, 7.097, 7.993], [9.378, 2.908, 1.298], [6.116, 9.913, 4.719], [9.381, 10.759, 3.475]]}}, "structure_relaxed_by_dft": {"cubic_cell_side_angstrom": 10.782, "positions_angstrom": {"Al": [[5.566, 3.366, 0.398], [1.208, 0.952, 1.755], [3.437, 7.282, 3.357], [1.669, 5.493, 4.945], [1.541, 5.45, 1.719], [8.255, 8.838, 6.584], [6.393, 7.932, 2.279], [7.129, 6.554, 8.669], [5.318, 8.928, 7.48], [8.801, 6.176, 3.277], [8.19, 5.112, 5.936], [3.877, 10.517, 1.952], [10.149, 6.531, 6.825], [7.037, 10.773, 1.335], [8.012, 1.572, 6.021], [7.254, 5.555, 0.668], [9.15, 9.68, 9.851], [4.307, 6.638, 0.475], [2.395, 3.198, 10.53], [0.39, 1.839, 9.425], [0.269, 8.119, 4.673], [4.914, 2.046, 5.835], [10.721, 7.047, 10.018], [5.725, 1.187, 8.568], [5.93, 9.287, 10.25], [4.344, 4.986, 8.909]], "La": [[10.527, 10.59, 7.088], [6.876, 3.236, 3.507], [5.189, 5.966, 5.827], [2.739, 10.156, 5.256], [2.392, 10.179, 9.456], [8.013, 3.3, 8.659], [3.14, 3.162, 3.426]], "O": [[4.043, 3.585, 10.025], [0.222, 2.087, 2.733], [6.617, 8.353, 6.276], [10.402, 0.132, 9.554], [9.714, 1.976, 6.725], [7.487, 5.829, 4.525], [0.069, 10.403, 1.826], [9.148, 4.439, 2.987], [8.79, 9.237, 8.184], [5.072, 2.877, 2.025], [8.066, 5.931, 9.985], [3.241, 1.652, 5.35], [7.229, 9.496, 2.654], [1.036, 6.839, 5.883], [7.404, 3.818, 0.908], [7.55, 9.999, 10.608], [8.739, 1.883, 4.34], [8.079, 1.23, 1.9], [5.487, 5.316, 0.549], [0.294, 9.953, 4.763], [1.816, 9.27, 7.371], [4.137, 7.704, 7.011], [5.978, 5.24, 8.294], [3.655, 6.419, 9.683], [1.072, 5.103, 3.353], [8.309, 10.373, 5.593], [1.451, 8.091, 9.917], [4.336, 9.893, 3.515], [6.236, 8.078, 8.9], [6.236, 2.224, 9.929], [5.466, 8.007, 0.724], [8.241, 6.243, 7.299], [1.59, 3.825, 5.496], [10.006, 7.491, 3.362], [7.607, 6.658, 1.998], [1.922, 8.178, 3.68], [9.911, 5.132, 5.745], [0.357, 6.17, 0.715], [7.236, 1.259, 7.66], [3.008, 6.623, 1.725], [5.332, 10.641, 0.923], [2.213, 3.945, 1.267], [6.324, 1.355, 5.033], [4.975, 3.64, 4.959], [9.74, 2.711, 10.021], [1.454, 1.147, 8.08], [7.585, 3.524, 6.181], [1.378, 3.433, 9.153], [2.779, 1.018, 2.514], [1.59, 1.556, 0.082], [9.786, 8.335, 10.747], [5.21, 7.433, 3.48], [3.355, 5.012, 7.447], [9.705, 8.046, 5.995], [5.069, 10.275, 8.977], [2.703, 9.645, 0.99], [4.802, 10.262, 6.384], [3.31, 5.921, 4.486], [4.622, 2.152, 7.571], [0.046, 6.406, 8.406]], "Y": [[2.478, 2.957, 7.264], [10.392, 3.285, 4.614], [0.876, 8.443, 1.469], [2.255, 7.101, 7.976], [9.395, 2.908, 1.331], [6.147, 9.944, 4.721], [9.398, 10.771, 3.454]]}}, "run_times": ["melt and quench on the learned potential PET-MAD-S 1.6 (with VASP's single points, to correct its pressure), 6 runs (100 atoms): 4,751 to 6,690 s each on 4 vCPUs (AMD EPYC).", "r²SCAN+rVV10 relaxation in VASP, 6 runs (100 atoms): 245 to 651 s each on 16 vCPUs (AMD EPYC, Intel Xeon).", "r²SCAN response to a field in VASP, 4 runs (100 atoms): 2,147 to 2,490 s each on 16 vCPUs (AMD EPYC).", "r²SCAN+rVV10 force constants in VASP, 4 runs (100 atoms): 572 to 833 s each on 16 vCPUs (AMD EPYC, Intel Xeon).", "r²SCAN+rVV10 elastic constants in VASP, 6 runs (100 atoms): 856 to 2,325 s each on 16 vCPUs (AMD EPYC, Intel Xeon).", "HSE06 levels in VASP, 4 runs (100 atoms): 135 to 261 s each on 16 vCPUs (AMD EPYC, Intel Xeon).", "r²SCAN optical spectrum in VASP, 4 runs (100 atoms): 649 to 1,295 s each on 16 vCPUs (AMD EPYC, Intel Xeon)."]}